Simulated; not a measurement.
{"formula": "Fe3Co2", "space_group": "I4/mmm", "property": "orbital make-up of the electronic states", "method": {"name": "r²SCAN, with Löwdin's projections of the states", "program": "our DFT code", "known_error": "In our tests on 61 crystals, our DFT code and VASP agreed within 0.05 eV on a centre and 1 point on a share nine times in ten, but another choice of orbitals often changes a share by 10 to 60% of itself, and typically moves a centre by 0.1 eV, or by 0.3 for an early metal's d and 0.7 for a metal's p."}, "notes": ["Our DFT code projects the states on free atoms' orbitals, made orthogonal by Löwdin's method, and our own script averages over energy, so counts and shares are approximate.", "A shell's centre is the mean energy of the middle 80% of its filled states, over all its element's atoms, and its marks are the means around their 10% and 90% points. Its count includes its share of the bonds, so a formally empty shell has one too.", "Energies are from the Fermi level, and states are counted down to −12 eV. A shell may have gaps between its marks, so its centre is a mean and needn't be a level. Weight in a distant band can pull a mark far out, and the centre too.", "Densities of states are of both spins, and are converged to about 5%, except beside narrow peaks and in dips. Those at the Fermi level are averaged over about 0.1 eV, so beside a steep edge they take in its tail.", "The rest of the states lies in shells that aren't named, such as most elements' outer s, or in no orbital, as between the atoms. Most metals' empty p shells aren't projected on, so their neighbours' counts and shares take in part of that weight.", "The remaining notes are on the crystal's structure and ground state.", "r²SCAN puts the magnetic metals Cr, Fe and Co too low in energy beside many of their compounds, so one that has been made can seem unstable, most of all where that element is among its competing phases.", "r²SCAN can give a metal moments that are too large, or that the real one lacks, and can choose the wrong order."], "values": {"filled_shells": {"Fe 3d": {"electrons_per_atom": 6.7, "centre_eV": -3.22, "lower_mark_eV": -5.3, "upper_mark_eV": -1.5}, "Co 3d": {"electrons_per_atom": 7.8, "centre_eV": -2.93, "lower_mark_eV": -5.0, "upper_mark_eV": -1.5}}, "states_at_the_fermi_level_per_eV_per_atom": 0.34, "mean_states_per_eV_per_atom_in_ranges_from_the_fermi_level": {"−1.5 to 0 eV": 0.55, "−0.3 to 0 eV": 0.26, "0 to 0.3 eV": 0.52, "0 to 1.5 eV": 0.95}, "shares_at_the_fermi_level_percent": {"Fe 3d": 58, "Co 3d": 15, "the rest": 26}, "states_at_the_fermi_level_per_eV_per_atom_of_its_element": {"Fe 3d": 0.33, "Co 3d": 0.13}}, "structure": {"cell": {"a": 2.835, "c": 14.321}, "sites": [["Fe", "2a", 0, 0, 0], ["Fe", "4e", 0, 0, 0.1976], ["Co", "4e", 0, 0, 0.4009]], "relaxed_in": "r²SCAN", "starting_structure": "a calculated one from the Alexandria database"}, "ground_state": {"method": "r²SCAN", "program": "our DFT code", "energy_above_hull_meV_per_atom": 3, "magnetic_order": "ferromagnetic"}, "notes_on_the_results": {"notes": ["Within 1.5 eV of the Fermi level the density of states, per eV and atom and averaged over about 0.1 eV, is highest (1.71) at the lower end of that range. Within 1.5 eV of the Fermi level it is lowest (0.23) at −0.55 eV."]}, "run_times": {"this_property": ["Our DFT code, r²SCAN single point with density of states (5 atoms, 13×13×13 k-mesh, 24×24×24 k-mesh for the density of states, spin-polarised): 42 s on 16 vCPUs (AMD EPYC)."]}}